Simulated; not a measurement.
{"film": "amorphous In–Ga–Zn oxide (In:Ga:Zn = 5:1:3)", "defect": "one added H", "method": "Plane-wave PAW DFT in VASP 6.6.1, with the potentials In_d, Ga_d_GW, Zn, O and H, at 450 eV, in a periodic amorphous cell of about 72 metal atoms, made self-consistent at the one k-point (¼, ¼, ¼). Each run begins with a rough one in PBEsol, which in a charged cell gives a BRMIX warning, as it starts from neutral atoms. Every run is a single point at a structure that r²SCAN relaxed in our DFT code, in a cell that a learned potential had quenched. A defect's structure is a minimum from a search about one site. It needn't be the lowest there, nor its charge the stable one. The cell has one defect for about 100 O, and a uniform background cancels any charge. Its O are matched to the perfect film's by the least movement, which also names any vacant site, and a distance from the defect is from the nearest of that site and its H. r²SCAN and LAK are meta-GGAs, and HSE06 is a screened hybrid. A quadrupole coupling, as NMR sees it, is C_Q = eQV_zz/h, where V_zz is the largest principal value in size of the electric field gradient at the nucleus, with the atoms at rest and no spin. η is that tensor's asymmetry, from 0 to 1, and near 1 the sign of C_Q means little. Q is 2.85783 for ²H, −25.58 for ¹⁷O, 772 for ¹¹⁵In, 107 for ⁷¹Ga and 122 for ⁶⁷Zn, in mb (Pyykkö, Mol. Phys. 116, 1328, 2018), the last good to 8%. The cores are frozen, so their polarisation is left out. The atoms described are any H, any hydroxyl's O, the nearest metal to any H on metal and, where electrons are trapped, the nearby metal or pair of metals whose spheres gain most s electrons in r²SCAN. Beside an H, those must also match the metals that hold the electrons in our DFT code. If that leaves no O or no metal, the most changed one is added, which is that within 4 Å whose 1s level the defect moves most, up or down. In, Ga and Zn count as bonded to O within 2.65, 2.35 and 2.5 Å, and to H within 2.45, 2.2 and 2.25, and H to O within 1.3.", "film's_making": "The film is modelled by 6 cubic, periodic and stoichiometric cells of 168 atoms, with no surface and no hydrogen of their own. A learned potential cooled each from a melt, at 10 K/ps from 1,900 to 700 K, at no pressure. 2 more of this film's cells were dropped for beginning to crystallise. r²SCAN relaxed the cells to zero pressure, though a cube keeps a shear stress of about 1 GPa, and aged them: it put a vacancy (neutral, and +2) or a proton at each O, or a hydride beside each metal atom, relaxed, undid that and relaxed again, and kept any form that was over 0.04 eV lower with no O–O or metal–metal bond. A wider search can still find lower ones. A sputtered or ALD film isn't made so, and its structure may differ.", "known_errors": "Against PySCF's r²SCAN with all electrons in 11 small molecules, the gradients at In, Ga and Zn were on average 10 to 12% too small with the usual potentials, and 2 to 4% with semicore ones, which free the next s and p shells. With either they were about 4% too small at O, and 3% too large at H. In four cells of amorphous InGaZnO₄, semicore potentials raised In's by 10%, Ga's by 9% and Zn's by 4%. No value here is corrected for that. In five defects' cells with the usual potentials, a cutoff of 600 eV or four k-points moved an element's in r²SCAN by under 1% on average. No larger cell was tried, and no second code has repeated a film.", "lab_check": "Against seven measured couplings of Zn, Ga and O in crystalline oxides and hydroxides, r²SCAN's median miss was 20%, which misses our bar of 15%, LAK's 20% and HSE06's 18%. r²SCAN's were 20 to 26% too small at three Ga, 43% at the one Zn, and up to 17% too large at three O. With semicore potentials, which we tried afterwards, its median miss was 18%. We found none at In or H, or in a film.", "series": "Quadrupole couplings: added H atoms in amorphous In–Ga–Zn oxide (In:Ga:Zn = 5:1:3)", "cell": {"name": "cell 1, site 118", "atoms_with_no_defect": "In40 Ga8 Zn24 O96", "side_Å": 12.89, "film's_density_g/cm³": 6.31}, "charge": "+1", "hydrogen_is": "a hydroxyl", "atoms_within_4_Å_of_the_defect_or_described_below,_by_their_numbers_in_this_cell,_xyz_in_Å": "H 168: 0.00 0.00 0.00; O 137: -0.76 -0.60 0.08; O 102: 2.02 -0.88 -0.54; Zn 59: -0.14 -1.70 1.66; O 101: 1.16 2.14 -0.56; In 9: -1.75 -0.31 -2.07; O 125: -0.54 1.46 2.25; Ga 40: 2.41 0.88 -1.03; In 6: -2.32 0.59 1.41; O 84: -2.53 1.35 -0.58; Zn 49: 0.81 2.53 1.31; Ga 43: 1.33 -1.94 -1.83; O 96: 0.12 -1.00 -2.88; O 118: 1.66 -1.26 2.24; O 79: -0.93 1.60 -2.84; O 83: -1.94 -1.33 2.62; Zn 57: -1.42 -3.25 -0.47; In 17: 1.22 0.52 3.40; O 136: -2.64 -2.08 -1.46; O 121: 0.38 -3.44 -1.29; O 100: -0.44 -3.60 1.29; O 74: 2.48 1.90 2.30; In 35: 3.53 -1.37 0.93; O 154: 2.59 0.71 -2.84; In 24: -1.95 3.05 -1.64", "nuclei": [{"nucleus": "²H of atom 168", "is": "a hydroxyl's H", "neighbours_(and_how_many_O_each_metal_has)": "nearest O at 0.969 and 2.27 Å; its O has Zn at 2.03 Å (4 O), In at 2.36 Å (6 O), In at 2.39 Å (6 O)", "C_Q_MHz": {"r²SCAN": 0.295, "LAK": 0.296, "HSE06": 0.297}, "η": {"r²SCAN": 0.05, "LAK": 0.05, "HSE06": 0.05}}, {"nucleus": "¹⁷O of atom 137", "is": "a hydroxyl's O", "neighbours_(and_how_many_O_each_metal_has)": "Zn at 2.03 Å (4 O), In at 2.36 Å (6 O), In at 2.39 Å (6 O); H at 0.969 Å", "from_the_defect_Å": 0.97, "in_the_perfect_film": "Zn at 1.86 Å (4 O), In at 2.12 Å (5 O), In at 2.20 Å (6 O), Zn at 2.28 Å (5 O)", "moved_from_there_Å": 0.49, "in_the_perfect_film_in_r²SCAN": {"C_Q_MHz": 3.41, "η": 0.45}, "C_Q_MHz": {"r²SCAN": -6.15, "LAK": -6.51, "HSE06": -6.12}, "η": {"r²SCAN": 0.56, "LAK": 0.51, "HSE06": 0.57}}, {"nucleus": "¹¹⁵In of atom 6", "is": "the most changed metal within 4 Å", "neighbours": "O at 2.11, 2.13, 2.15, 2.29, 2.31 and 2.36 Å; nearest metal Ga at 3.02 Å", "from_the_defect_Å": 2.77, "in_the_perfect_film": "O at 2.12, 2.17, 2.18, 2.20, 2.28 and 2.35 Å; nearest metal Ga at 3.01 Å", "moved_from_there_Å": 0.12, "in_the_perfect_film_in_r²SCAN": {"C_Q_MHz": -149, "η": 0.37}, "C_Q_MHz": {"r²SCAN": 132, "LAK": 130, "HSE06": 139}, "η": {"r²SCAN": 0.54, "LAK": 0.52, "HSE06": 0.56}}], "other_atoms_within_4_Å": {"columns": "the atom (and its neighbours), its distance from the defect in Å, C_Q in MHz in the perfect film in r²SCAN, the same here in r²SCAN, LAK and HSE06, and η here in r²SCAN", "rows": ["O 102 (InGa2, was InGa2Zn) 2.27 2.99 4.90 4.59 5.08 0.45", "Zn 59 (4 O) 2.39 42.4 19.0 19.4 19.2 0.64", "O 101 (GaZn2) 2.49 4.48 4.54 4.25 4.69 0.60", "In 9 (6 O, was 5 O) 2.73 221 -206 -206 -220 0.39", "O 125 (In3Zn) 2.74 -2.67 -2.89 -2.69 -3.04 0.51", "Ga 40 (4 O) 2.76 13.3 12.1 12.2 12.7 0.22", "O 84 (In3Zn) 2.93 -2.34 2.69 2.55 2.83 0.68", "Zn 49 (4 O) 2.96 17.3 17.3 17.7 17.6 0.21", "Ga 43 (4 O) 2.98 -12.9 -13.0 -13.0 -13.7 0.37", "O 96 (In3Ga) 3.05 2.57 2.24 2.12 2.33 0.25", "O 118 (In3Zn) 3.06 -1.71 -2.34 -2.24 -2.37 0.38", "O 79 (In4) 3.39 2.64 -2.61 -2.44 -2.78 0.95", "O 83 (In2GaZn) 3.52 1.86 3.57 3.38 3.78 0.79", "Zn 57 (4 O, was 5 O) 3.58 17.6 15.2 15.6 15.7 0.87", "In 17 (6 O) 3.65 -159 -166 -166 -174 0.79", "O 136 (In2Zn2) 3.66 -4.07 3.83 3.64 3.96 0.59", "O 121 (In2GaZn) 3.69 -1.11 -1.21 -1.17 -1.24 0.63", "O 100 (In2Zn2) 3.85 2.45 1.90 1.79 2.03 0.43", "O 74 (In2Zn2) 3.88 2.43 2.15 2.03 2.25 0.89", "In 35 (6 O) 3.90 102 -135 -135 -141 0.54", "O 154 (InGa2) 3.90 5.37 5.59 5.20 5.81 0.48", "In 24 (5 O) 3.98 252 276 271 288 0.63"]}, "run_times": ["r²SCAN ground state, with core levels and field gradients, in VASP, 2 runs (168 to 169 atoms): 683 to 720 s each on 16 vCPUs (Intel Xeon).", "LAK ground state, with core levels and field gradients, in VASP (169 atoms): 938 s on 16 vCPUs (AMD EPYC).", "HSE06 ground state, with core levels and field gradients, in VASP (169 atoms): 2,252 s on 16 vCPUs (AMD EPYC)."]}